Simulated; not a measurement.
{"material": "P-3m1 Sc₂C(0001) on P6/mmm YCu₅(0001)", "family": "joints between two conductors", "design": {"substrate": "YCu5", "film": "Sc2C", "fit": 1}, "method": "One abrupt interface between two stoichiometric slabs in vacuum, at 0 K, with the film strained to the substrate. Indices are on the axes of each space group's standard setting. Each crystal was relaxed beforehand in r²SCAN+rVV10 in VASP. The learned potential PET-MAD ranked its faces and endings, and with D3 chose the arrangement, and but for magnetic metals and some other magnets set the film's thinning and inner displacements and each slab's far face, which DFT holds as they are. r²SCAN+rVV10 in our DFT code (PAW, 480 eV, dipole correction) relaxed up to 6 Å on each side of the interface, and the same atoms of each slab alone, for up to three pairs of endings. The values are those of the pair with the highest work of separation less the cost of its two cuts, which is the potential's less what the bare slabs gain in DFT.", "check_against_measurements": {"summary": "The works were compared with published values for 30 pairs. The 6 pairs of solid elements, whose values rest on estimated surface energies, were 0.27 J/m² off (root mean square), but the 24 of a metal on a carbide, nitride or boride, mostly measured as liquid drops and then raised by 28% (the median by which the solid metals' calculated surface energies exceed their liquids' measured surface tensions), were 1.3 J/m² too high on average, and their differences hardly beat predicting none (1.15 against 1.26 J/m²). The work functions of 41 faces, nearly all of elements, were 0.31 eV off, and 0.11 eV too low on average. Works between other compounds, and the distance, are unchecked. About a fifth of the library was added after this comparison: most of its magnets, ordered alloys and semimetals, every crystal of over 24 atoms, and those with Pr, Nd or a noble gas.", "properties": {"work of separation": {"bar": "missed, with an error in a change of 1.18 J/m², against a bar of 0.45 and 1.44 for predicting no change", "least_change_taken_as_resolved": "1.45 J/m²"}, "contact potential": {"bar": "missed, with an error in a change of 0.41 eV, against a bar of 0.30 and 0.82 for predicting no change", "least_change_taken_as_resolved": "0.45 eV"}}}, "warnings": ["Nothing tests how far the two crystals would react in time, or whether this interface could be grown. Other faces, endings or oxygen contents can give very different values."], "substrate": {"formula": "YCu5", "space_group": "P6/mmm", "lattice_lengths_A": [4.995, 4.995, 4.01], "face": "(0001)", "cells_in_the_ending": 1, "outer_planes_before_relaxing": "Cu₃, YCu₂ at 2.0 Å", "on_the_relaxed_bare_face": "each element's outermost atom lies at a depth of 0.0 Å for Cu and 1.8 Å for Y", "bare_work_function_eV": 4.64}, "film": {"formula": "Sc2C", "space_group": "P-3m1", "lattice_lengths_A": [3.322, 3.322, 5.645], "face": "(0001)", "cells_in_the_ending": 1, "outer_planes_before_relaxing": "Sc, C at 1.2 Å, Sc at 2.5 Å", "on_the_relaxed_bare_face": "each element's outermost atom lies at a depth of 0.0 Å for Sc and 1.1 Å for C", "note": "The lattice lengths are the unstrained crystal's, and the bare levels the strained film's.", "bare_work_function_eV": 4.32}, "fit": "7 cells of Sc₂C(0001) on 3 of YCu₅(0001), with [1-540] along [1-100], in 64.8 Å² and 117 atoms; the film is strained by −1.6% and −1.6% in the plane and +0.5% along its normal", "values": {"work_of_separation_J_per_m2": 3.06, "shortest_distance_across_A": 2.57, "contact_potential_eV": -0.31}, "standard_errors": {}, "definitions": {"work_of_separation_J_per_m2": "The energy to part the interface into two relaxed slabs, with the film still strained.", "shortest_distance_across_A": "The shortest distance between an atom of the substrate and one of the film.", "contact_potential_eV": "The film's work function less the substrate's, on the bare faces that join."}, "search": ["the learned potential PET-MAD, with D3's dispersion, relaxed 32 placings of 2 pairs of endings, and has a work of separation of 3.42 J/m² for this one", "YCu₅ ends, before relaxing and in one cell of its face, in Cu₃, YCu₂ at 2.0 Å", "Sc₂C ends, before relaxing and in one cell of its face, in Sc, C at 1.2 Å, Sc at 2.5 Å"], "other_endings": ["in the same DFT with YCu₅ ending in YCu₂, Cu₃ at 2.0 Å, which ranks 0.31 J/m² behind: contact potential +0.16 eV and work of separation 2.76 J/m², with a bare work function of 4.16 eV for YCu₅ and Sc–Cu nearest across (its joined cell's furthest atom, of Y, moved 0.49 Å)"], "bonding": "shortest distance across 2.57 Å (Sc–Cu, the film's atom first); contacts within 1.17 times their covalent radii and 0.7 Å of both atoms' shortest: Sc–Cu 29.3 per nm² at 2.57–3.40 Å", "structure": {"cell_A": [[0.0, 8.651, 0.0], [-7.492, -4.326, 0.0], [0.0, 0.0, 40.32]], "symbols": "Y Cu Cu Cu Cu Cu Y Cu Cu Cu Cu Cu Y Cu Cu Cu Cu Cu Y Cu Cu Cu Cu Cu Y Cu Cu Cu Cu Cu Y Cu Cu Cu Cu Cu Y Cu Cu Cu Cu Cu Y Cu Cu Cu Cu Cu Y Cu Cu Cu Cu Cu Sc C Sc Sc C Sc Sc C Sc Sc C Sc Sc C Sc Sc C Sc Sc C Sc Sc C Sc Sc C Sc Sc C Sc Sc C Sc Sc C Sc Sc C Sc Sc C Sc Sc C Sc Sc C Sc Sc C Sc Sc C Sc Sc C Sc Sc C Sc Sc C Sc", "substrate_atoms": 54, "positions_from_the_learned_potential_A": [[-5.0, 0.0, 7.45], [-4.99, 2.89, 7.22], [-2.5, 1.44, 7.22], [-1.25, 2.16, 9.23], [-5.0, 4.33, 9.23], [-3.74, 2.16, 9.24], [-5.0, 0.0, 11.28], [-4.99, 2.88, 11.24], [-2.5, 1.44, 11.24], [-1.25, 2.15, 13.25], [-4.99, 4.33, 13.23], [-3.73, 2.16, 13.24], [-4.97, 0.01, 15.46], [-4.98, 2.9, 15.19], [-2.51, 1.45, 15.26], [-1.25, 2.19, 17.29], [-5.12, 4.33, 17.22], [-3.8, 2.17, 17.28], [-0.0, 0.0, 7.45], [-7.49, -1.44, 7.22], [-5.0, -2.88, 7.22], [-3.75, -2.16, 9.23], [-0.0, 4.33, 9.23], [-6.24, -2.16, 9.24], [-0.0, 0.0, 11.28], [-0.0, 2.88, 11.24], [-4.99, -2.88, 11.24], [-3.75, -2.16, 13.23], [-7.49, -0.02, 13.2], [-6.24, -2.17, 13.24], [-0.03, 0.01, 15.42], [-7.49, -1.45, 15.21], [-4.99, -2.88, 15.23], [-3.68, 6.39, 17.25], [-7.39, 0.05, 17.14], [-6.23, -2.1, 17.25], [-2.5, 4.33, 7.45], [-2.5, -1.44, 7.22], [-0.0, 5.77, 7.22], [-6.24, 2.16, 9.23], [-2.5, 0.0, 9.23], [-1.25, 6.49, 9.24], [-2.5, 4.33, 11.28], [-2.5, -1.44, 11.24], [-7.49, 1.44, 11.24], [-6.23, 2.17, 13.2], [-2.51, 0.0, 13.24], [-1.26, 6.49, 13.21], [-2.5, 4.3, 15.46], [-2.52, -1.45, 15.2], [-7.48, 1.43, 15.12], [-6.31, 2.23, 17.09], [-2.47, -0.05, 17.27], [-1.24, 6.41, 17.1], [-5.45, 3.84, 33.1], [-5.1, 5.69, 31.91], [-3.67, 4.46, 30.64], [-5.46, 3.84, 27.6], [-5.1, 5.7, 26.36], [-3.68, 4.46, 25.11], [-5.46, 3.85, 21.99], [-5.1, 5.67, 20.72], [-3.65, 4.43, 19.48], [-0.1, 5.69, 33.1], [-7.24, 3.22, 31.91], [-5.81, 1.99, 30.64], [-0.11, 5.7, 27.6], [-7.24, 3.22, 26.36], [-5.82, 1.99, 25.11], [-0.11, 5.67, 22.01], [-7.25, 3.2, 20.77], [-5.8, 1.98, 19.57], [-4.38, 0.75, 33.1], [-4.03, 2.6, 31.91], [-2.6, 1.37, 30.64], [-4.39, 0.75, 27.6], [-4.03, 2.61, 26.36], [-2.61, 1.37, 25.11], [-4.39, 0.73, 22.03], [-4.03, 2.6, 20.81], [-2.6, 1.35, 19.59], [-2.24, 3.22, 33.1], [-1.89, 5.07, 31.91], [-0.46, 3.84, 30.64], [-2.25, 3.22, 27.6], [-1.89, 5.08, 26.36], [-0.46, 3.84, 25.11], [-2.24, 3.2, 22.02], [-1.89, 5.04, 20.77], [-0.45, 3.78, 19.57], [-6.52, -1.72, 33.1], [-6.17, 0.13, 31.91], [-4.74, -1.1, 30.64], [-6.53, -1.72, 27.6], [-6.17, 0.13, 26.36], [-4.75, -1.1, 25.11], [-6.5, -1.76, 21.99], [-6.17, 0.11, 20.78], [-4.75, -1.1, 19.49], [-3.31, 6.31, 33.1], [-2.96, -0.49, 31.91], [-1.53, 6.93, 30.64], [-3.32, 6.31, 27.6], [-2.96, -0.48, 26.36], [-1.53, 6.93, 25.11], [-3.34, 6.27, 21.99], [-2.98, -0.51, 20.82], [-1.57, 6.92, 19.57], [-1.17, 0.13, 33.1], [-0.82, 1.98, 31.91], [-6.88, -3.58, 30.64], [-1.18, 0.13, 27.6], [-0.82, 1.99, 26.36], [-6.89, -3.57, 25.11], [-1.17, 0.1, 22.02], [-0.8, 1.94, 20.81], [-6.9, -3.61, 19.47]], "relaxed_positions_A": [[-5.0, 0.0, 7.45], [-4.99, 2.89, 7.22], [-2.5, 1.44, 7.22], [-1.25, 2.16, 9.23], [-5.0, 4.33, 9.23], [-3.74, 2.16, 9.24], [-5.0, 0.0, 11.28], [-4.99, 2.88, 11.24], [-2.5, 1.44, 11.24], [-1.25, 2.16, 13.24], [-4.99, 4.33, 13.23], [-3.74, 2.16, 13.23], [-4.96, 0.01, 15.47], [-4.97, 2.9, 15.18], [-2.5, 1.44, 15.24], [-1.24, 2.17, 17.29], [-5.11, 4.34, 17.23], [-3.79, 2.17, 17.25], [-0.0, 0.0, 7.45], [-7.49, -1.44, 7.22], [-5.0, -2.88, 7.22], [-3.75, -2.16, 9.23], [-0.0, 4.33, 9.23], [-6.24, -2.16, 9.24], [-0.0, 0.0, 11.28], [0.0, 2.88, 11.24], [-4.99, -2.88, 11.24], [-3.75, -2.16, 13.23], [-7.49, -0.01, 13.22], [-6.24, -2.17, 13.23], [-0.03, 0.02, 15.42], [-7.49, -1.44, 15.2], [-4.98, -2.88, 15.22], [-3.68, 6.39, 17.26], [-7.36, 0.04, 17.14], [-6.22, -2.1, 17.22], [-2.5, 4.33, 7.45], [-2.5, -1.44, 7.22], [-0.0, 5.77, 7.22], [-6.24, 2.16, 9.23], [-2.5, 0.0, 9.23], [-1.25, 6.49, 9.24], [-2.5, 4.33, 11.28], [-2.5, -1.44, 11.24], [-7.49, 1.44, 11.24], [-6.23, 2.17, 13.22], [-2.5, 0.01, 13.24], [-1.25, 6.5, 13.21], [-2.49, 4.29, 15.47], [-2.52, -1.45, 15.19], [-7.48, 1.43, 15.13], [-6.31, 2.25, 17.1], [-2.46, -0.05, 17.26], [-1.24, 6.41, 17.09], [-5.42, 3.78, 33.21], [-5.06, 5.64, 32.02], [-3.63, 4.4, 30.74], [-5.42, 3.79, 27.71], [-5.06, 5.64, 26.47], [-3.64, 4.41, 25.22], [-5.48, 3.84, 22.02], [-5.12, 5.67, 20.77], [-3.67, 4.43, 19.53], [-0.06, 5.64, 33.21], [-7.2, 3.16, 32.02], [-5.77, 1.93, 30.74], [-0.07, 5.64, 27.71], [-7.21, 3.17, 26.47], [-5.78, 1.93, 25.22], [-0.12, 5.68, 22.04], [-7.26, 3.21, 20.78], [-5.8, 1.97, 19.6], [-4.34, 0.69, 33.21], [-3.99, 2.55, 32.02], [-2.56, 1.31, 30.74], [-4.35, 0.7, 27.71], [-3.99, 2.55, 26.47], [-2.57, 1.32, 25.22], [-4.41, 0.73, 22.07], [-4.04, 2.6, 20.83], [-2.61, 1.35, 19.62], [-2.2, 3.16, 33.21], [-1.85, 5.02, 32.02], [-0.42, 3.78, 30.74], [-2.21, 3.17, 27.71], [-1.85, 5.02, 26.47], [-0.43, 3.79, 25.22], [-2.26, 3.21, 22.06], [-1.91, 5.05, 20.8], [-0.48, 3.79, 19.6], [-6.49, -1.78, 33.21], [-6.13, 0.07, 32.02], [-4.7, -1.16, 30.74], [-6.49, -1.78, 27.71], [-6.13, 0.08, 26.47], [-4.71, -1.16, 25.22], [-6.52, -1.75, 22.03], [-6.18, 0.11, 20.8], [-4.76, -1.11, 19.53], [-3.27, 6.25, 33.21], [-2.92, -0.54, 32.02], [-1.49, 6.87, 30.74], [-3.28, 6.26, 27.71], [-2.92, -0.54, 26.47], [-1.5, 6.88, 25.22], [-3.35, 6.28, 22.04], [-2.99, -0.51, 20.84], [-1.58, 6.92, 19.6], [-1.13, 0.07, 33.21], [-0.78, 1.93, 32.02], [-6.84, -3.63, 30.74], [-1.14, 0.08, 27.71], [-0.78, 1.93, 26.47], [-6.85, -3.63, 25.22], [-1.18, 0.11, 22.06], [-0.82, 1.96, 20.83], [-6.91, -3.61, 19.51]], "largest_force_eV_per_A": 0.021}, "run_times": ["structure search with the learned potential PET-MAD and D3 (117 atoms): 183 s on 16 vCPUs (AMD EPYC).", "r²SCAN+rVV10 relaxation of a slab in our DFT code, 4 runs (54 to 117 atoms): 26 to 310 s each on 16 vCPUs (AMD EPYC, Intel Xeon).", "r²SCAN+rVV10 single point of a slab in our DFT code, 4 runs (54 to 117 atoms): 45 to 337 s each on 16 vCPUs (AMD EPYC).", "r²SCAN+rVV10 relaxation of a slab in our DFT code (63 atoms): 178 s on 16 vCPUs (AMD EPYC).", "r²SCAN+rVV10 single point of a slab in our DFT code (63 atoms): 210 s on 16 vCPUs (AMD EPYC)."]}